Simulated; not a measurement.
{"material": "amorphous Al₀.₇Mg₀.₃O₁.₃₅ on GaN", "family": "amorphous insulators on GaN and silicon carbide", "design": {"channel": "GaN", "host": "Al", "guest": "Mg", "share": 0.3, "nitrogen": 0}, "what": "one periodic stack of amorphous Al₀.₇Mg₀.₃O₁.₃₅ and GaN(0001), with two interfaces", "formula": "Al40Ga120Mg17H18N120O86", "method": "Quenched from the melt with the learned potential PET-MAD, and partly relaxed in r²SCAN with the channel's inner planes held. The barriers use this stack's line-up, HSE06 edges for the channel, and dielectric-dependent PBE0 edges for the vibrating glass. The channel is two mirrored halves, whose backs are capped with hydrogen and face each other across a gap.", "check_against_measurements": {"summary": "Barriers for holes were compared with 18 photoemission values from three groups, mostly of simple oxides on GaN. A change of insulator within one group's values was 0.63 eV off, against 1.03 eV for predicting no change, but among the metal oxides alone it was hardly better than predicting no change. Barriers for electrons failed the same check (1.6 eV off, no better than no change), and oxynitrides, the interface's own dipole and the other properties are unchecked.", "properties": {"barrier for holes": {"bar": "missed, with an error in a change of 0.63 eV, where 0.5 was allowed and predicting no change gives 1.03", "least_change_taken_as_resolved": "0.65 eV"}}, "failed": {"barrier for electrons": "an error in a change of 1.63 eV, against a bar of 0.50 and 1.60 for predicting no change"}}, "known_limit": "Against 12 measured cases on GaN and SiC, ten of this method's conduction edges were within about 0.8 eV, as often high as low. MgO's was about 3 eV too low, and that of an oxide of Al and Ti 1.5 eV too high. So a change in the barrier for electrons between insulators was no better than predicting none.", "caveats": ["By our own rule, a cell is partly crystallised if its cations' strongest Bragg peak is over half a perfect crystal's. Glassy ones have 0.15 to 0.4 of it, and some lie between.", "The hybrid's gaps of these glasses can miss those of real films by about 2 eV either way. Silica's is 9.9 eV against a measured 8.9 (Afanas'ev and Stesmans, 2000), and MgO's barriers on GaN are 2.3 eV for holes and 0.1 for electrons, against a measured 1.2 and 2.8 (Supardan and colleagues, 2019)."], "against_photoemission": "This very pair wasn't compared. In the check's Al₂O₃ on GaN, the insulator's conduction edge over the channel's valence edge is 0.13 eV above the median of 3 series of measurements (whose values span 0.8 eV), and the barrier for holes is within 0.1 eV of the median of 2 series of measurements (whose values span 0.8 eV). This design may miss by another amount.", "quench_ps": 13.8, "partly_crystallised": false, "strongest_bragg_peak_of_the_cations": 0.15, "barriers_ev": {"electrons": 2.12, "holes": 1.684}, "r2scan_gap_at_one_k_point_ev": 2.062, "largest_force_left_ev_angstrom": 0.067, "structure_from_learned_potential": {"lattice_angstrom": [[9.567, 5.524, 0.0], [-9.567, 5.524, 0.0], [0.0, 0.0, 46.34]], "sites_fractional": [["Ga", 0.0034, 0.5031, 0.6095], ["Ga", 0.1729, 0.8385, 0.6039], ["Ga", 0.0024, 0.0051, 0.6046], ["Ga", 0.1676, 0.338, 0.6024], ["Ga", 0.3383, 0.6686, 0.6066], ["Ga", 0.3354, 0.1766, 0.6007], ["Ga", 0.5089, 0.5088, 0.6038], ["Ga", 0.6674, 0.8333, 0.6068], ["Ga", 0.505, 0.0045, 0.6029], ["Ga", 0.6708, 0.339, 0.6047], ["Ga", 0.843, 0.6749, 0.6072], ["Ga", 0.8354, 0.1695, 0.6049], ["N", 0.1706, 0.6693, 0.5933], ["N", 0.3374, 0.005, 0.5908], ["N", 0.1651, 0.168, 0.5894], ["N", 0.3392, 0.5062, 0.5907], ["N", 0.5033, 0.8366, 0.5918], ["N", 0.507, 0.3412, 0.5903], ["N", 0.6779, 0.6745, 0.5917], ["N", 0.8327, 0.0013, 0.592], ["N", 0.6703, 0.1715, 0.591], ["N", 0.8395, 0.5069, 0.593], ["N", 0.0068, 0.8385, 0.5917], ["N", 0.9979, 0.3381, 0.5916], ["Ga", 0.1668, 0.6657, 0.5502], ["Ga", 0.3336, 1.0, 0.5486], ["Ga", 0.1655, 0.1663, 0.5481], ["Ga", 0.3344, 0.5013, 0.549], ["Ga", 0.5005, 0.8329, 0.5495], ["Ga", 0.502, 0.3353, 0.5485], ["Ga", 0.669, 0.6682, 0.5496], ["Ga", 0.8327, 0.9998, 0.5497], ["Ga", 0.6677, 0.1677, 0.549], ["Ga", 0.8352, 0.5017, 0.5504], ["Ga", 0.0002, 0.8335, 0.5494], ["Ga", 0.999, 0.3344, 0.5496], ["N", 0.0, 0.5, 0.5356], ["N", 0.1667, 0.8333, 0.5356], ["N", 0.0, 0.0, 0.5356], ["N", 0.1667, 0.3333, 0.5356], ["N", 0.3333, 0.6667, 0.5356], ["N", 0.3333, 0.1667, 0.5356], ["N", 0.5, 0.5, 0.5356], ["N", 0.6667, 0.8333, 0.5356], ["N", 0.5, 0.0, 0.5356], ["N", 0.6667, 0.3333, 0.5356], ["N", 0.8333, 0.6667, 0.5356], ["N", 0.8333, 0.1667, 0.5356], ["Ga", 0.0, 0.5, 0.4934], ["Ga", 0.1667, 0.8333, 0.4934], ["Ga", 0.0, 0.0, 0.4934], ["Ga", 0.1667, 0.3333, 0.4934], ["Ga", 0.3333, 0.6667, 0.4934], ["Ga", 0.3333, 0.1667, 0.4934], ["Ga", 0.5, 0.5, 0.4934], ["Ga", 0.6667, 0.8333, 0.4934], ["Ga", 0.5, 0.0, 0.4934], ["Ga", 0.6667, 0.3333, 0.4934], ["Ga", 0.8333, 0.6667, 0.4934], ["Ga", 0.8333, 0.1667, 0.4934], ["N", 0.1667, 0.6667, 0.4796], ["N", 0.3333, 1.0, 0.4796], ["N", 0.1667, 0.1667, 0.4796], ["N", 0.3333, 0.5, 0.4796], ["N", 0.5, 0.8333, 0.4796], ["N", 0.5, 0.3333, 0.4796], ["N", 0.6667, 0.6667, 0.4796], ["N", 0.8333, 1.0, 0.4796], ["N", 0.6667, 0.1667, 0.4796], ["N", 0.8333, 0.5, 0.4796], ["N", 0.0, 0.8333, 0.4796], ["N", 1.0, 0.3333, 0.4796], ["Ga", 0.1667, 0.6667, 0.4373], ["Ga", 0.3333, 1.0, 0.4373], ["Ga", 0.1667, 0.1667, 0.4373], ["Ga", 0.3333, 0.5, 0.4373], ["Ga", 0.5, 0.8333, 0.4373], ["Ga", 0.5, 0.3333, 0.4373], ["Ga", 0.6667, 0.6667, 0.4373], ["Ga", 0.8333, 1.0, 0.4373], ["Ga", 0.6667, 0.1667, 0.4373], ["Ga", 0.8333, 0.5, 0.4373], ["Ga", 0.0, 0.8333, 0.4373], ["Ga", 1.0, 0.3333, 0.4373], ["N", 0.0, 0.5, 0.4235], ["N", 0.1667, 0.8333, 0.4235], ["N", 0.0, 0.0, 0.4235], ["N", 0.1667, 0.3333, 0.4235], ["N", 0.3333, 0.6667, 0.4235], ["N", 0.3333, 0.1667, 0.4235], ["N", 0.5, 0.5, 0.4235], ["N", 0.6667, 0.8333, 0.4235], ["N", 0.5, 0.0, 0.4235], ["N", 0.6667, 0.3333, 0.4235], ["N", 0.8333, 0.6667, 0.4235], ["N", 0.8333, 0.1667, 0.4235], ["Ga", 0.0, 0.5, 0.3813], ["Ga", 0.1667, 0.8333, 0.3813], ["Ga", 0.0, 0.0, 0.3813], ["Ga", 0.1667, 0.3333, 0.3813], ["Ga", 0.3333, 0.6667, 0.3813], ["Ga", 0.3333, 0.1667, 0.3813], ["Ga", 0.5, 0.5, 0.3813], ["Ga", 0.6667, 0.8333, 0.3813], ["Ga", 0.5, 0.0, 0.3813], ["Ga", 0.6667, 0.3333, 0.3813], ["Ga", 0.8333, 0.6667, 0.3813], ["Ga", 0.8333, 0.1667, 0.3813], ["N", 0.1667, 0.6667, 0.3675], ["N", 0.3333, 1.0, 0.3675], ["N", 0.1667, 0.1667, 0.3675], ["N", 0.3333, 0.5, 0.3675], ["N", 0.5, 0.8333, 0.3675], ["N", 0.5, 0.3333, 0.3675], ["N", 0.6667, 0.6667, 0.3675], ["N", 0.8333, 1.0, 0.3675], ["N", 0.6667, 0.1667, 0.3675], ["N", 0.8333, 0.5, 0.3675], ["N", 0.0, 0.8333, 0.3675], ["N", 1.0, 0.3333, 0.3675], ["H", 0.3333, 1.0, 0.3455], ["H", 0.1667, 0.1667, 0.3455], ["H", 0.3333, 0.5, 0.3455], ["H", 0.5, 0.8333, 0.3455], ["H", 0.6667, 0.6667, 0.3455], ["H", 0.6667, 0.1667, 0.3455], ["H", 0.8333, 0.5, 0.3455], ["H", 0.0, 0.8333, 0.3455], ["H", 1.0, 0.3333, 0.3455], ["Ga", 0.9956, 0.4932, 0.9975], ["Ga", 0.176, 0.8286, 0.0009], ["Ga", 0.9932, 0.9938, 0.0088], ["Ga", 0.1609, 0.3267, 0.0007], ["Ga", 0.33, 0.656, 0.9987], ["Ga", 0.3209, 0.1553, 0.999], ["Ga", 0.5152, 0.4993, 0.997], ["Ga", 0.6494, 0.8003, 0.9988], ["Ga", 0.5026, 0.0016, 0.9991], ["Ga", 0.6572, 0.3375, 0.0014], ["Ga", 0.8404, 0.6671, 0.9978], ["Ga", 0.8266, 0.1595, 0.0018], ["N", 0.164, 0.6571, 0.0138], ["N", 0.3365, 0.9979, 0.0143], ["N", 0.1591, 0.1623, 0.0151], ["N", 0.3355, 0.4916, 0.0121], ["N", 0.4978, 0.8281, 0.0116], ["N", 0.4823, 0.3215, 0.0151], ["N", 0.6765, 0.6583, 0.0157], ["N", 0.8192, 0.9836, 0.0128], ["N", 0.6654, 0.1703, 0.0137], ["N", 0.835, 0.4997, 0.013], ["N", 0.0071, 0.8327, 0.014], ["N", 0.995, 0.3275, 0.0138], ["Ga", 0.1663, 0.6647, 0.0557], ["Ga", 0.3342, 0.0005, 0.056], ["Ga", 0.1687, 0.1686, 0.0572], ["Ga", 0.3349, 0.4992, 0.0549], ["Ga", 0.4992, 0.8326, 0.0551], ["Ga", 0.4973, 0.3325, 0.0562], ["Ga", 0.6679, 0.665, 0.0566], ["Ga", 0.8293, 0.9976, 0.0567], ["Ga", 0.6657, 0.1676, 0.056], ["Ga", 0.8343, 0.5005, 0.0554], ["Ga", 0.0005, 0.8304, 0.0568], ["Ga", 0.9999, 0.334, 0.0559], ["N", 0.0, 0.5, 0.0699], ["N", 0.1667, 0.8333, 0.0699], ["N", 0.0, 0.0, 0.0699], ["N", 0.1667, 0.3333, 0.0699], ["N", 0.3333, 0.6667, 0.0699], ["N", 0.3333, 0.1667, 0.0699], ["N", 0.5, 0.5, 0.0699], ["N", 0.6667, 0.8333, 0.0699], ["N", 0.5, 0.0, 0.0699], ["N", 0.6667, 0.3333, 0.0699], ["N", 0.8333, 0.6667, 0.0699], ["N", 0.8333, 0.1667, 0.0699], ["Ga", 0.0, 0.5, 0.1121], ["Ga", 0.1667, 0.8333, 0.1121], ["Ga", 0.0, 0.0, 0.1121], ["Ga", 0.1667, 0.3333, 0.1121], ["Ga", 0.3333, 0.6667, 0.1121], ["Ga", 0.3333, 0.1667, 0.1121], ["Ga", 0.5, 0.5, 0.1121], ["Ga", 0.6667, 0.8333, 0.1121], ["Ga", 0.5, 0.0, 0.1121], ["Ga", 0.6667, 0.3333, 0.1121], ["Ga", 0.8333, 0.6667, 0.1121], ["Ga", 0.8333, 0.1667, 0.1121], ["N", 0.1667, 0.6667, 0.1259], ["N", 0.3333, 1.0, 0.1259], ["N", 0.1667, 0.1667, 0.1259], ["N", 0.3333, 0.5, 0.1259], ["N", 0.5, 0.8333, 0.1259], ["N", 0.5, 0.3333, 0.1259], ["N", 0.6667, 0.6667, 0.1259], ["N", 0.8333, 1.0, 0.1259], ["N", 0.6667, 0.1667, 0.1259], ["N", 0.8333, 0.5, 0.1259], ["N", 0.0, 0.8333, 0.1259], ["N", 1.0, 0.3333, 0.1259], ["Ga", 0.1667, 0.6667, 0.1681], ["Ga", 0.3333, 1.0, 0.1681], ["Ga", 0.1667, 0.1667, 0.1681], ["Ga", 0.3333, 0.5, 0.1681], ["Ga", 0.5, 0.8333, 0.1681], ["Ga", 0.5, 0.3333, 0.1681], ["Ga", 0.6667, 0.6667, 0.1681], ["Ga", 0.8333, 1.0, 0.1681], ["Ga", 0.6667, 0.1667, 0.1681], ["Ga", 0.8333, 0.5, 0.1681], ["Ga", 0.0, 0.8333, 0.1681], ["Ga", 1.0, 0.3333, 0.1681], ["N", 0.0, 0.5, 0.182], ["N", 0.1667, 0.8333, 0.182], ["N", 0.0, 0.0, 0.182], ["N", 0.1667, 0.3333, 0.182], ["N", 0.3333, 0.6667, 0.182], ["N", 0.3333, 0.1667, 0.182], ["N", 0.5, 0.5, 0.182], ["N", 0.6667, 0.8333, 0.182], ["N", 0.5, 0.0, 0.182], ["N", 0.6667, 0.3333, 0.182], ["N", 0.8333, 0.6667, 0.182], ["N", 0.8333, 0.1667, 0.182], ["Ga", 0.0, 0.5, 0.2242], ["Ga", 0.1667, 0.8333, 0.2242], ["Ga", 0.0, 0.0, 0.2242], ["Ga", 0.1667, 0.3333, 0.2242], ["Ga", 0.3333, 0.6667, 0.2242], ["Ga", 0.3333, 0.1667, 0.2242], ["Ga", 0.5, 0.5, 0.2242], ["Ga", 0.6667, 0.8333, 0.2242], ["Ga", 0.5, 0.0, 0.2242], ["Ga", 0.6667, 0.3333, 0.2242], ["Ga", 0.8333, 0.6667, 0.2242], ["Ga", 0.8333, 0.1667, 0.2242], ["N", 0.1667, 0.6667, 0.238], ["N", 0.3333, 1.0, 0.238], ["N", 0.1667, 0.1667, 0.238], ["N", 0.3333, 0.5, 0.238], ["N", 0.5, 0.8333, 0.238], ["N", 0.5, 0.3333, 0.238], ["N", 0.6667, 0.6667, 0.238], ["N", 0.8333, 1.0, 0.238], ["N", 0.6667, 0.1667, 0.238], ["N", 0.8333, 0.5, 0.238], ["N", 0.0, 0.8333, 0.238], ["N", 1.0, 0.3333, 0.238], ["H", 0.3333, 1.0, 0.26], ["H", 0.1667, 0.1667, 0.26], ["H", 0.3333, 0.5, 0.26], ["H", 0.5, 0.8333, 0.26], ["H", 0.6667, 0.6667, 0.26], ["H", 0.6667, 0.1667, 0.26], ["H", 0.8333, 0.5, 0.26], ["H", 0.0, 0.8333, 0.26], ["H", 1.0, 0.3333, 0.26], ["Al", 0.8255, 0.6691, 0.9257], ["O", 0.4898, 0.8207, 0.8038], ["O", 0.7327, 0.4729, 0.8575], ["O", 0.9204, 0.4106, 0.8787], ["O", 0.365, 0.6861, 0.6463], ["Mg", 0.0363, 0.3853, 0.7645], ["O", 0.4416, 0.8759, 0.7005], ["O", 0.377, 0.5002, 0.6858], ["O", 0.4421, 0.2254, 0.8448], ["O", 0.7751, 0.3159, 0.8141], ["Mg", 0.7702, 0.2898, 0.7248], ["Al", 0.7448, 0.421, 0.7889], ["Al", 0.1627, 0.3957, 0.8256], ["O", 0.774, 0.7253, 0.8484], ["O", 0.6044, 0.14, 0.8555], ["O", 0.1679, 0.329, 0.6403], ["O", 0.0886, 0.398, 0.6962], ["O", 0.2851, 0.526, 0.8004], ["Al", 0.0899, 0.4265, 0.8792], ["O", 0.7166, 0.0593, 0.7924], ["Al", 0.1226, 0.1797, 0.8595], ["O", 0.0465, 0.5603, 0.7562], ["O", 0.3135, 0.8264, 0.9086], ["O", 0.656, 0.0268, 0.908], ["Mg", 0.8097, 0.9707, 0.6649], ["O", 0.6842, 0.3317, 0.6447], ["O", 0.5961, 0.3836, 0.8087], ["Al", 0.0109, 0.9787, 0.899], ["O", 0.9792, 0.9788, 0.6442], ["O", 0.4358, 0.0294, 0.8026], ["Al", 0.0306, 0.5128, 0.6858], ["Mg", 0.3182, 0.0445, 0.7704], ["O", 0.189, 0.7207, 0.8039], ["Mg", 0.0036, 0.7004, 0.7792], ["Al", 0.3173, 0.6895, 0.7894], ["O", 0.8842, 0.7366, 0.9601], ["Mg", 0.4996, 0.8483, 0.8978], ["O", 0.5542, 0.7046, 0.905], ["O", 0.2254, 0.5304, 0.8544], ["Mg", 0.2922, 0.2331, 0.9267], ["O", 0.0385, 0.2781, 0.8577], ["Al", 0.2262, 0.4658, 0.9413], ["O", 0.121, 0.9102, 0.9091], ["O", 0.7295, 0.4007, 0.7519], ["O", 0.915, 0.5861, 0.912], ["Al", 0.2761, 0.2709, 0.7561], ["Al", 0.145, 0.7995, 0.8302], ["Mg", 0.1762, 0.6802, 0.9396], ["Al", 0.5165, 0.5379, 0.7114], ["O", 0.6595, 0.521, 0.7033], ["O", 0.3628, 0.4375, 0.9311], ["O", 0.8808, 0.6921, 0.6478], ["Al", 0.8427, 0.2022, 0.8154], ["O", 0.6152, 0.8959, 0.7523], ["Al", 0.4986, 0.6591, 0.6624], ["O", 0.0136, 0.3043, 0.8025], ["O", 0.387, 0.4243, 0.7355], ["Al", 0.4346, 0.065, 0.8399], ["O", 0.6448, 0.1653, 0.6953], ["O", 0.9204, 0.9979, 0.7514], ["Al", 0.8989, 0.5545, 0.8739], ["O", 0.1962, 0.8793, 0.6464], ["Al", 0.5387, 0.9844, 0.779], ["O", 0.2531, 0.1049, 0.9617], ["Al", 0.1936, 0.839, 0.8863], ["Mg", 0.355, 0.0138, 0.9392], ["O", 0.6507, 0.8135, 0.647], ["Al", 0.4125, 0.3315, 0.8199], ["Mg", 0.0291, 0.2386, 0.6687], ["O", 0.735, 0.3042, 0.9305], ["O", 0.3588, 0.0692, 0.6914], ["O", 0.3424, 0.1863, 0.6403], ["O", 0.8857, 0.7024, 0.744], ["Al", 0.1746, 0.707, 0.7378], ["O", 0.8708, 0.2277, 0.7462], ["Al", 0.5284, 0.5873, 0.9323], ["Al", 0.6722, 0.1765, 0.6582], ["O", 0.8144, 0.1313, 0.9623], ["O", 0.2248, 0.1061, 0.7397], ["O", 0.1316, 0.2898, 0.7429], ["Al", 0.3537, 0.0491, 0.6537], ["Mg", 0.0722, 0.9185, 0.9515], ["O", 0.5229, 0.0383, 0.9599], ["Al", 0.6786, 0.1218, 0.939], ["O", 0.9797, 0.0223, 0.9356], ["O", 0.3376, 0.7144, 0.75], ["Mg", 0.02, 0.8942, 0.738], ["O", 0.1562, 0.1644, 0.8953], ["Al", 0.6901, 0.5617, 0.8286], ["O", 0.2816, 0.9225, 0.8535], ["Al", 0.0206, 0.857, 0.6601], ["Mg", 0.3361, 0.348, 0.657], ["Al", 0.4915, 0.7942, 0.7267], ["O", 0.8395, 0.8042, 0.9013], ["O", 0.7852, 0.8804, 0.8054], ["O", 0.4546, 0.2118, 0.9215], ["O", 0.0559, 0.7063, 0.8627], ["Mg", 0.7585, 0.5063, 0.6677], ["O", 0.2131, 0.2343, 0.6901], ["Mg", 0.4193, 0.6262, 0.8385], ["Al", 0.6616, 0.9189, 0.8256], ["O", 0.8294, 0.5929, 0.8026], ["Al", 0.2137, 0.0871, 0.7027], ["O", 0.1416, 0.5071, 0.9135], ["O", 0.9998, 0.4971, 0.9579], ["O", 0.0442, 0.8574, 0.8119], ["O", 0.6491, 0.5316, 0.9206], ["Al", 0.6385, 0.3036, 0.8409], ["O", 0.8103, 0.1481, 0.6457], ["O", 0.5029, 0.0382, 0.6436], ["O", 0.9989, 0.9938, 0.858], ["O", 0.6205, 0.4156, 0.9692], ["O", 0.0104, 0.5141, 0.6485], ["O", 0.7929, 0.0746, 0.8428], ["Al", 0.2331, 0.385, 0.7097], ["O", 0.1524, 0.6775, 0.7], ["O", 0.122, 0.3034, 0.9599], ["O", 0.067, 0.9224, 0.6951], ["Al", 0.4848, 0.0442, 0.7113], ["O", 0.3417, 0.2394, 0.7864], ["O", 0.5648, 0.6562, 0.9678], ["O", 0.1695, 0.851, 0.7529], ["O", 0.8646, 0.4726, 0.7004], ["Al", 0.7722, 0.9509, 0.7716], ["Al", 0.9667, 0.1694, 0.9417], ["O", 0.511, 0.5196, 0.8322], ["O", 0.9347, 0.2554, 0.914], ["O", 0.2967, 0.6241, 0.9599], ["Al", 0.6059, 0.356, 0.9332], ["Al", 0.9541, 0.1469, 0.731], ["O", 0.192, 0.8376, 0.9615], ["Al", 0.7965, 0.5445, 0.7278], ["O", 0.5832, 0.8089, 0.8566], ["O", 0.9115, 0.0934, 0.6957], ["Al", 0.9231, 0.4163, 0.9233], ["Mg", 0.293, 0.7738, 0.6716], ["O", 0.5622, 0.7145, 0.7043], ["O", 0.2405, 0.2879, 0.8329], ["Al", 0.9105, 0.8707, 0.8293], ["Al", 0.6883, 0.7558, 0.8786], ["O", 0.5166, 0.5214, 0.6433], ["Mg", 0.781, 0.1649, 0.8791], ["O", 0.4867, 0.0523, 0.7486]]}, "structure_after_r2scan": {"lattice_angstrom": [[9.567, 5.524, 0.0], [-9.567, 5.524, 0.0], [0.0, 0.0, 46.34]], "sites_fractional": [["Ga", 0.0027, 0.5038, 0.6098], ["Ga", 0.172, 0.8392, 0.6042], ["Ga", 0.0014, 0.0056, 0.605], ["Ga", 0.1666, 0.3385, 0.6028], ["Ga", 0.3375, 0.6692, 0.6069], ["Ga", 0.3348, 0.1773, 0.6011], ["Ga", 0.5079, 0.5093, 0.6042], ["Ga", 0.6668, 0.834, 0.6072], ["Ga", 0.5041, 0.0053, 0.6033], ["Ga", 0.6702, 0.3398, 0.605], ["Ga", 0.842, 0.6752, 0.6075], ["Ga", 0.8344, 0.1701, 0.6053], ["N", 0.1702, 0.6704, 0.5934], ["N", 0.3367, 0.0058, 0.5909], ["N", 0.1645, 0.1686, 0.5896], ["N", 0.3384, 0.5067, 0.5908], ["N", 0.5028, 0.8375, 0.592], ["N", 0.5064, 0.3419, 0.5905], ["N", 0.677, 0.6751, 0.5918], ["N", 0.8321, 0.0021, 0.5922], ["N", 0.6694, 0.1722, 0.5911], ["N", 0.8389, 0.5075, 0.593], ["N", 0.0058, 0.839, 0.5919], ["N", 0.9971, 0.3385, 0.5917], ["Ga", 0.1668, 0.6659, 0.5504], ["Ga", 0.3336, 0.0001, 0.5488], ["Ga", 0.1653, 0.1664, 0.5484], ["Ga", 0.3343, 0.5013, 0.5493], ["Ga", 0.5005, 0.8331, 0.5498], ["Ga", 0.502, 0.3355, 0.5488], ["Ga", 0.669, 0.6683, 0.5498], ["Ga", 0.8326, 0.9999, 0.5499], ["Ga", 0.6676, 0.1678, 0.5492], ["Ga", 0.8351, 0.5018, 0.5506], ["Ga", 0.0001, 0.8336, 0.5496], ["Ga", 0.9989, 0.3345, 0.5498], ["N", 0.0, 0.5, 0.5356], ["N", 0.1667, 0.8333, 0.5356], ["N", 0.0, 0.0, 0.5356], ["N", 0.1667, 0.3333, 0.5356], ["N", 0.3333, 0.6667, 0.5356], ["N", 0.3333, 0.1667, 0.5356], ["N", 0.5, 0.5, 0.5356], ["N", 0.6667, 0.8333, 0.5356], ["N", 0.5, 0.0, 0.5356], ["N", 0.6667, 0.3333, 0.5356], ["N", 0.8333, 0.6667, 0.5356], ["N", 0.8333, 0.1667, 0.5356], ["Ga", 0.0, 0.5, 0.4934], ["Ga", 0.1667, 0.8333, 0.4934], ["Ga", 0.0, 0.0, 0.4934], ["Ga", 0.1667, 0.3333, 0.4934], ["Ga", 0.3333, 0.6667, 0.4934], ["Ga", 0.3333, 0.1667, 0.4934], ["Ga", 0.5, 0.5, 0.4934], ["Ga", 0.6667, 0.8333, 0.4934], ["Ga", 0.5, 0.0, 0.4934], ["Ga", 0.6667, 0.3333, 0.4934], ["Ga", 0.8333, 0.6667, 0.4934], ["Ga", 0.8333, 0.1667, 0.4934], ["N", 0.1667, 0.6667, 0.4796], ["N", 0.3333, 1.0, 0.4796], ["N", 0.1667, 0.1667, 0.4796], ["N", 0.3333, 0.5, 0.4796], ["N", 0.5, 0.8333, 0.4796], ["N", 0.5, 0.3333, 0.4796], ["N", 0.6667, 0.6667, 0.4796], ["N", 0.8333, 1.0, 0.4796], ["N", 0.6667, 0.1667, 0.4796], ["N", 0.8333, 0.5, 0.4796], ["N", 0.0, 0.8333, 0.4796], ["N", 1.0, 0.3333, 0.4796], ["Ga", 0.1667, 0.6667, 0.4373], ["Ga", 0.3333, 1.0, 0.4373], ["Ga", 0.1667, 0.1667, 0.4373], ["Ga", 0.3333, 0.5, 0.4373], ["Ga", 0.5, 0.8333, 0.4373], ["Ga", 0.5, 0.3333, 0.4373], ["Ga", 0.6667, 0.6667, 0.4373], ["Ga", 0.8333, 1.0, 0.4373], ["Ga", 0.6667, 0.1667, 0.4373], ["Ga", 0.8333, 0.5, 0.4373], ["Ga", 0.0, 0.8333, 0.4373], ["Ga", 1.0, 0.3333, 0.4373], ["N", 0.0, 0.5, 0.4235], ["N", 0.1667, 0.8333, 0.4235], ["N", 0.0, 0.0, 0.4235], ["N", 0.1667, 0.3333, 0.4235], ["N", 0.3333, 0.6667, 0.4235], ["N", 0.3333, 0.1667, 0.4235], ["N", 0.5, 0.5, 0.4235], ["N", 0.6667, 0.8333, 0.4235], ["N", 0.5, 0.0, 0.4235], ["N", 0.6667, 0.3333, 0.4235], ["N", 0.8333, 0.6667, 0.4235], ["N", 0.8333, 0.1667, 0.4235], ["Ga", 0.0, 0.5, 0.3813], ["Ga", 0.1667, 0.8333, 0.3813], ["Ga", 0.0, 0.0, 0.3813], ["Ga", 0.1667, 0.3333, 0.3813], ["Ga", 0.3333, 0.6667, 0.3813], ["Ga", 0.3333, 0.1667, 0.3813], ["Ga", 0.5, 0.5, 0.3813], ["Ga", 0.6667, 0.8333, 0.3813], ["Ga", 0.5, 0.0, 0.3813], ["Ga", 0.6667, 0.3333, 0.3813], ["Ga", 0.8333, 0.6667, 0.3813], ["Ga", 0.8333, 0.1667, 0.3813], ["N", 0.1667, 0.6667, 0.3675], ["N", 0.3333, 1.0, 0.3675], ["N", 0.1667, 0.1667, 0.3675], ["N", 0.3333, 0.5, 0.3675], ["N", 0.5, 0.8333, 0.3675], ["N", 0.5, 0.3333, 0.3675], ["N", 0.6667, 0.6667, 0.3675], ["N", 0.8333, 1.0, 0.3675], ["N", 0.6667, 0.1667, 0.3675], ["N", 0.8333, 0.5, 0.3675], ["N", 0.0, 0.8333, 0.3675], ["N", 1.0, 0.3333, 0.3675], ["H", 0.3333, 1.0, 0.3455], ["H", 0.1667, 0.1667, 0.3455], ["H", 0.3333, 0.5, 0.3455], ["H", 0.5, 0.8333, 0.3455], ["H", 0.6667, 0.6667, 0.3455], ["H", 0.6667, 0.1667, 0.3455], ["H", 0.8333, 0.5, 0.3455], ["H", 0.0, 0.8333, 0.3455], ["H", 1.0, 0.3333, 0.3455], ["Ga", 0.9944, 0.4933, 0.9974], ["Ga", 0.1746, 0.8285, 0.0008], ["Ga", 0.9928, 0.9942, 0.0081], ["Ga", 0.1598, 0.3269, 0.0006], ["Ga", 0.3289, 0.6558, 0.9984], ["Ga", 0.32, 0.1554, 0.999], ["Ga", 0.5148, 0.5, 0.9969], ["Ga", 0.6491, 0.8017, 0.9984], ["Ga", 0.5015, 0.002, 0.9992], ["Ga", 0.6558, 0.3378, 0.0012], ["Ga", 0.839, 0.6673, 0.9978], ["Ga", 0.8253, 0.1597, 0.0019], ["N", 0.1632, 0.657, 0.0137], ["N", 0.3354, 0.9978, 0.0143], ["N", 0.1584, 0.1627, 0.0151], ["N", 0.3346, 0.4915, 0.0121], ["N", 0.4967, 0.8282, 0.0117], ["N", 0.4814, 0.3218, 0.0152], ["N", 0.6753, 0.659, 0.0157], ["N", 0.8191, 0.9842, 0.0131], ["N", 0.6645, 0.1709, 0.0138], ["N", 0.8337, 0.4997, 0.0131], ["N", 0.0059, 0.8327, 0.0141], ["N", 0.994, 0.3277, 0.0139], ["Ga", 0.1661, 0.6646, 0.0555], ["Ga", 0.3341, 0.0006, 0.0558], ["Ga", 0.1685, 0.1686, 0.057], ["Ga", 0.3348, 0.499, 0.0547], ["Ga", 0.4991, 0.8326, 0.0549], ["Ga", 0.497, 0.3325, 0.0561], ["Ga", 0.6678, 0.665, 0.0564], ["Ga", 0.8293, 0.9974, 0.0565], ["Ga", 0.6654, 0.1678, 0.0559], ["Ga", 0.8342, 0.5006, 0.0552], ["Ga", 0.0005, 0.8306, 0.0566], ["Ga", 0.9998, 0.3342, 0.0558], ["N", 0.0, 0.5, 0.0699], ["N", 0.1667, 0.8333, 0.0699], ["N", 0.0, 0.0, 0.0699], ["N", 0.1667, 0.3333, 0.0699], ["N", 0.3333, 0.6667, 0.0699], ["N", 0.3333, 0.1667, 0.0699], ["N", 0.5, 0.5, 0.0699], ["N", 0.6667, 0.8333, 0.0699], ["N", 0.5, 0.0, 0.0699], ["N", 0.6667, 0.3333, 0.0699], ["N", 0.8333, 0.6667, 0.0699], ["N", 0.8333, 0.1667, 0.0699], ["Ga", 0.0, 0.5, 0.1121], ["Ga", 0.1667, 0.8333, 0.1121], ["Ga", 0.0, 0.0, 0.1121], ["Ga", 0.1667, 0.3333, 0.1121], ["Ga", 0.3333, 0.6667, 0.1121], ["Ga", 0.3333, 0.1667, 0.1121], ["Ga", 0.5, 0.5, 0.1121], ["Ga", 0.6667, 0.8333, 0.1121], ["Ga", 0.5, 0.0, 0.1121], ["Ga", 0.6667, 0.3333, 0.1121], ["Ga", 0.8333, 0.6667, 0.1121], ["Ga", 0.8333, 0.1667, 0.1121], ["N", 0.1667, 0.6667, 0.1259], ["N", 0.3333, 1.0, 0.1259], ["N", 0.1667, 0.1667, 0.1259], ["N", 0.3333, 0.5, 0.1259], ["N", 0.5, 0.8333, 0.1259], ["N", 0.5, 0.3333, 0.1259], ["N", 0.6667, 0.6667, 0.1259], ["N", 0.8333, 1.0, 0.1259], ["N", 0.6667, 0.1667, 0.1259], ["N", 0.8333, 0.5, 0.1259], ["N", 0.0, 0.8333, 0.1259], ["N", 1.0, 0.3333, 0.1259], ["Ga", 0.1667, 0.6667, 0.1681], ["Ga", 0.3333, 1.0, 0.1681], ["Ga", 0.1667, 0.1667, 0.1681], ["Ga", 0.3333, 0.5, 0.1681], ["Ga", 0.5, 0.8333, 0.1681], ["Ga", 0.5, 0.3333, 0.1681], ["Ga", 0.6667, 0.6667, 0.1681], ["Ga", 0.8333, 1.0, 0.1681], ["Ga", 0.6667, 0.1667, 0.1681], ["Ga", 0.8333, 0.5, 0.1681], ["Ga", 0.0, 0.8333, 0.1681], ["Ga", 1.0, 0.3333, 0.1681], ["N", 0.0, 0.5, 0.182], ["N", 0.1667, 0.8333, 0.182], ["N", 0.0, 0.0, 0.182], ["N", 0.1667, 0.3333, 0.182], ["N", 0.3333, 0.6667, 0.182], ["N", 0.3333, 0.1667, 0.182], ["N", 0.5, 0.5, 0.182], ["N", 0.6667, 0.8333, 0.182], ["N", 0.5, 0.0, 0.182], ["N", 0.6667, 0.3333, 0.182], ["N", 0.8333, 0.6667, 0.182], ["N", 0.8333, 0.1667, 0.182], ["Ga", 0.0, 0.5, 0.2242], ["Ga", 0.1667, 0.8333, 0.2242], ["Ga", 0.0, 0.0, 0.2242], ["Ga", 0.1667, 0.3333, 0.2242], ["Ga", 0.3333, 0.6667, 0.2242], ["Ga", 0.3333, 0.1667, 0.2242], ["Ga", 0.5, 0.5, 0.2242], ["Ga", 0.6667, 0.8333, 0.2242], ["Ga", 0.5, 0.0, 0.2242], ["Ga", 0.6667, 0.3333, 0.2242], ["Ga", 0.8333, 0.6667, 0.2242], ["Ga", 0.8333, 0.1667, 0.2242], ["N", 0.1667, 0.6667, 0.238], ["N", 0.3333, 1.0, 0.238], ["N", 0.1667, 0.1667, 0.238], ["N", 0.3333, 0.5, 0.238], ["N", 0.5, 0.8333, 0.238], ["N", 0.5, 0.3333, 0.238], ["N", 0.6667, 0.6667, 0.238], ["N", 0.8333, 1.0, 0.238], ["N", 0.6667, 0.1667, 0.238], ["N", 0.8333, 0.5, 0.238], ["N", 0.0, 0.8333, 0.238], ["N", 1.0, 0.3333, 0.238], ["H", 0.3333, 1.0, 0.26], ["H", 0.1667, 0.1667, 0.26], ["H", 0.3333, 0.5, 0.26], ["H", 0.5, 0.8333, 0.26], ["H", 0.6667, 0.6667, 0.26], ["H", 0.6667, 0.1667, 0.26], ["H", 0.8333, 0.5, 0.26], ["H", 0.0, 0.8333, 0.26], ["H", 1.0, 0.3333, 0.26], ["Al", 0.8219, 0.6716, 0.9257], ["O", 0.4846, 0.8208, 0.8042], ["O", 0.7271, 0.4733, 0.858], ["O", 0.9176, 0.4138, 0.8795], ["O", 0.3634, 0.6873, 0.6465], ["Mg", 0.0342, 0.3878, 0.7647], ["O", 0.439, 0.878, 0.7005], ["O", 0.3746, 0.5017, 0.6862], ["O", 0.4372, 0.2263, 0.8448], ["O", 0.7718, 0.3183, 0.8146], ["Mg", 0.7659, 0.29, 0.7256], ["Al", 0.7416, 0.4232, 0.7894], ["Al", 0.1605, 0.3985, 0.8255], ["O", 0.771, 0.7272, 0.8488], ["O", 0.5987, 0.1404, 0.8557], ["O", 0.1661, 0.3291, 0.6406], ["O", 0.0867, 0.4008, 0.6965], ["O", 0.2815, 0.5266, 0.7997], ["Al", 0.09, 0.4371, 0.8781], ["O", 0.711, 0.0602, 0.7928], ["Al", 0.1179, 0.1829, 0.8599], ["O", 0.0428, 0.5619, 0.7561], ["O", 0.309, 0.8272, 0.9086], ["O", 0.6509, 0.0266, 0.9082], ["Mg", 0.8073, 0.9713, 0.6656], ["O", 0.6825, 0.3333, 0.645], ["O", 0.5926, 0.3861, 0.809], ["Al", 0.0066, 0.9804, 0.8991], ["O", 0.9767, 0.9793, 0.6444], ["O", 0.4311, 0.0296, 0.8027], ["Al", 0.0274, 0.5144, 0.6861], ["Mg", 0.3146, 0.0465, 0.7707], ["O", 0.1833, 0.7201, 0.8041], ["Mg", 0.9996, 0.7015, 0.7794], ["Al", 0.3118, 0.6902, 0.7893], ["O", 0.8816, 0.7376, 0.9603], ["Mg", 0.4953, 0.8497, 0.8972], ["O", 0.549, 0.705, 0.9049], ["O", 0.2248, 0.538, 0.8535], ["Mg", 0.2899, 0.233, 0.9265], ["O", 0.038, 0.2851, 0.8583], ["Al", 0.222, 0.4643, 0.9411], ["O", 0.1162, 0.9105, 0.9089], ["O", 0.726, 0.4024, 0.7523], ["O", 0.9114, 0.5883, 0.9123], ["Al", 0.2733, 0.2734, 0.7565], ["Al", 0.1407, 0.7998, 0.8303], ["Mg", 0.1726, 0.68, 0.9392], ["Al", 0.5133, 0.5403, 0.712], ["O", 0.6556, 0.5221, 0.7039], ["O", 0.3602, 0.437, 0.9321], ["O", 0.879, 0.6931, 0.6481], ["Al", 0.839, 0.2046, 0.8154], ["O", 0.6117, 0.8966, 0.7527], ["Al", 0.4966, 0.6603, 0.6629], ["O", 0.0102, 0.3071, 0.8029], ["O", 0.3841, 0.4272, 0.736], ["Al", 0.4294, 0.0658, 0.8398], ["O", 0.6416, 0.1669, 0.6956], ["O", 0.9172, 0.9999, 0.7519], ["Al", 0.8935, 0.5559, 0.8742], ["O", 0.1944, 0.8816, 0.6465], ["Al", 0.5336, 0.9843, 0.7792], ["O", 0.2515, 0.105, 0.9619], ["Al", 0.1895, 0.8399, 0.8861], ["Mg", 0.3545, 0.014, 0.9389], ["O", 0.6492, 0.8141, 0.6472], ["Al", 0.4088, 0.3342, 0.8202], ["Mg", 0.0276, 0.2407, 0.6692], ["O", 0.7318, 0.3061, 0.9313], ["O", 0.3563, 0.072, 0.6917], ["O", 0.3406, 0.1877, 0.6406], ["O", 0.8811, 0.7032, 0.7444], ["Al", 0.1701, 0.709, 0.7378], ["O", 0.8676, 0.2286, 0.7469], ["Al", 0.5246, 0.5886, 0.9323], ["Al", 0.6698, 0.178, 0.6586], ["O", 0.8098, 0.1286, 0.9628], ["O", 0.2215, 0.1083, 0.7401], ["O", 0.1285, 0.2909, 0.7431], ["Al", 0.3517, 0.0509, 0.6542], ["Mg", 0.0713, 0.9179, 0.9511], ["O", 0.5217, 0.0412, 0.9602], ["Al", 0.6773, 0.1238, 0.939], ["O", 0.9775, 0.0221, 0.9364], ["O", 0.3336, 0.7176, 0.75], ["Mg", 0.015, 0.8948, 0.7384], ["O", 0.1513, 0.1659, 0.8958], ["Al", 0.6863, 0.5636, 0.8289], ["O", 0.2773, 0.9229, 0.8536], ["Al", 0.0185, 0.858, 0.6605], ["Mg", 0.334, 0.349, 0.6576], ["Al", 0.4884, 0.7964, 0.7269], ["O", 0.8336, 0.8071, 0.9019], ["O", 0.7817, 0.8826, 0.8057], ["O", 0.4525, 0.2127, 0.9219], ["O", 0.0518, 0.7063, 0.8629], ["Mg", 0.7541, 0.5073, 0.6683], ["O", 0.2104, 0.236, 0.6905], ["Mg", 0.4182, 0.6317, 0.8372], ["Al", 0.6592, 0.9233, 0.8258], ["O", 0.8259, 0.595, 0.8031], ["Al", 0.2105, 0.0887, 0.7032], ["O", 0.1384, 0.5063, 0.9134], ["O", 0.9966, 0.4973, 0.958], ["O", 0.0407, 0.8592, 0.8124], ["O", 0.6458, 0.5333, 0.921], ["Al", 0.6332, 0.3042, 0.841], ["O", 0.8067, 0.1484, 0.6459], ["O", 0.5007, 0.0404, 0.6439], ["O", 0.9937, 0.9963, 0.8584], ["O", 0.6177, 0.4162, 0.9694], ["O", 0.0104, 0.5151, 0.6486], ["O", 0.7915, 0.0786, 0.843], ["Al", 0.2304, 0.387, 0.7101], ["O", 0.1486, 0.6796, 0.7], ["O", 0.1172, 0.3034, 0.9602], ["O", 0.0642, 0.9241, 0.6954], ["Al", 0.4815, 0.0458, 0.7115], ["O", 0.3376, 0.2412, 0.7868], ["O", 0.5624, 0.6575, 0.9678], ["O", 0.165, 0.8524, 0.753], ["O", 0.8609, 0.4732, 0.7006], ["Al", 0.7686, 0.9533, 0.772], ["Al", 0.962, 0.1684, 0.9419], ["O", 0.5077, 0.5223, 0.8325], ["O", 0.9245, 0.2524, 0.915], ["O", 0.2914, 0.622, 0.96], ["Al", 0.6033, 0.358, 0.9332], ["Al", 0.9512, 0.1485, 0.7315], ["O", 0.1909, 0.8374, 0.9616], ["Al", 0.7933, 0.5455, 0.7282], ["O", 0.5815, 0.8134, 0.8568], ["O", 0.909, 0.0953, 0.6961], ["Al", 0.9191, 0.4164, 0.9233], ["Mg", 0.2902, 0.7742, 0.6717], ["O", 0.5594, 0.7169, 0.7045], ["O", 0.2374, 0.2907, 0.8335], ["Al", 0.9068, 0.8727, 0.8296], ["Al", 0.6841, 0.758, 0.8786], ["O", 0.5142, 0.5224, 0.6436], ["Mg", 0.7762, 0.1653, 0.8792], ["O", 0.4844, 0.0545, 0.7488]]}, "definitions": "The barrier for holes is the channel's valence edge less the insulator's, and that for electrons is the insulator's conduction edge less the channel's. By our own rule, the glass's valence edge passes over one filled level for every 20 anions, which in oxides usually puts it 0.2 to 0.7 eV under the highest, and with nitrogen can put it further. Its conduction edge passes over up to as many empty levels that are spread over fewer than ten atoms.", "run_times": ["r²SCAN and HSE06 on the channel's crystal (4 atoms): 11 s on 16 vCPUs (Intel Xeon).", "melt, quench and vibrations of the glass with PET-MAD, 6 runs (127 atoms): 1,155 to 2,069 s each on 4 vCPUs (AMD EPYC, Intel Xeon).", "r²SCAN relaxation of the glass in the DFT code, 6 runs (127 atoms): 81 to 301 s each on 16 vCPUs (AMD EPYC, Intel Xeon).", "levels of the glass in the DFT code, once with HSE06 and twice with dielectric-dependent PBE0, 6 runs (127 atoms): 262 to 543 s each on 16 vCPUs (Intel Xeon).", "melt and quench of the insulator on the channel with PET-MAD, 10 runs (311 atoms): 880 to 2,045 s each on 16 vCPUs (AMD EPYC, Intel Xeon).", "r²SCAN relaxation of the stack in the DFT code, 10 runs (401 atoms): 300 to 602 s each on 16 vCPUs (AMD EPYC, Intel Xeon)."]}